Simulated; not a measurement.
{"formula": "Ti2CS", "space_group": "P6_3/mmc", "property": "relaxed structure and ground state", "method": {"name": "LDA", "program": "dft", "in_general": "The crystal is relaxed with density functional theory in a plane-wave PAW code, using LDA, the local density approximation, with spin. DFT starts from a learned potential's guess (PET-MAD or PET-OMat) where that lies near the starting structure, and from the starting structure too where the guess goes far. A few collinear magnetic orders are tried wherever a moment survives, and the relaxation keeps the starting symmetry unless such an order lowers it. All this is at 0 K, for perfectly ordered crystals, without zero-point energy, spin–orbit coupling, a Hubbard U or long-range dispersion forces.", "caveats": ["Its PAW files were made for PBE, and in tests two programs' LDA formation energies typically differed by 0.01 eV per atom, and by 0.02 in oxides."]}, "values": {"volume_Å3_per_atom": 11.8, "density_g_per_cm3": 4.92, "formation_energy_eV_per_atom": -1.436, "band_gap_eV": 0.0, "magnetic_order": "none"}, "structure": {"cell": {"a": 3.141, "c": 11.054}, "sites": [["Ti", "4f", "1/3", "2/3", 0.6], ["C", "2a", 0, 0, 0], ["S", "2c", "1/3", "2/3", 0.25]], "relaxed_in": "LDA", "starting_structure": "a measured one from the Crystallography Open Database", "before_relaxation": {"space_group": "P6_3/mmc", "cell": {"a": 3.21, "c": 11.2}, "sites": [["Ti", "4f", "1/3", "2/3", 0.599], ["C", "2a", 0, 0, 0], ["S", "2c", "1/3", "2/3", 0.25]]}}, "measured": ["Measured at an unlisted temperature: a = 3.210 Å and c = 11.200 Å (Wyckoff, Crystal Structures, volume 1, 1963; COD 9008971). The relaxed volume is 5.5% smaller. In the measured cell, the relaxed fractional coordinates put every atom within 0.02 Å of its measured place."], "notes_on_the_results": {"notes": ["Relaxed Ti₂CS: space group P6_3/mmc, 8 atoms in the primitive cell, 11.80 Å³ per atom, 4.92 g/cm³", "Neighbours: Ti has 3 C at 2.12 Å, 3 S at 2.46 Å and 10 Ti (3 at 2.86, 6 at 3.14 and 1 at 3.32 Å) [TiC₃S₃ octahedron, angles 79 to 95°]. C has 6 Ti at 2.12 Å. S has 6 Ti at 2.46 Å.", "Formation energy: −1.436 eV per atom, from ω-Ti (space group P6/mmm; LDA puts this form 24 meV per atom lower than hcp Ti), graphite (space group P6_3/mmc) and orthorhombic S₈ (space group Fddd).", "Magnetism: no moments. No lower state came from starting with parallel spins.", "Band gap (LDA): none, so it is a metal. Its electrons could fill whole bands, but these overlap the next by at least 0.99 eV. The density of states at the Fermi level, averaged over about 0.1 eV, is 0.22 per eV per atom."]}, "run_times": {"this_calculation": ["LDA single point, 5 runs (8 atoms): from 3 s (484 k-points, light settings) to 10 s (484 k-points, spin-polarised, light settings) on 4 vCPUs (Intel Xeon), summing to 30 s.", "LDA relaxation (8 atoms, 576 k-points, 5 steps): 22 s on 4 vCPUs (Intel Xeon).", "LDA single point with band energies (8 atoms, 588 k-points, bands at 204 k-points): 10 s on 4 vCPUs (Intel Xeon).", "Together these used 4.1 vCPU-minutes."]}}